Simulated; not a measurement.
{"material": "amorphous Zr₀.₇Y₀.₃O₁.₈₅ on Si", "family": "amorphous insulators on silicon, germanium and other cubic channels", "design": {"channel": "Si", "host": "Zr", "guest": "Y", "share": 0.3, "nitrogen": 0}, "what": "one cell of amorphous Zr₀.₇Y₀.₃O₁.₈₅", "formula": "Y10Zr24O63", "method": "Quenched from the melt with the learned potential PET-MAD, which also gave the vibrations, and relaxed with its cell in r²SCAN (our DFT code). The gap with vibrations is from one snapshot, so its difference from the gap at rest is noisy. A gap is at Γ. It passes over one filled level for every 20 anions, and up to as many empty ones that are spread over fewer than ten atoms. The optical permittivity is from r²SCAN in VASP.", "check_against_measurements": {"summary": "This method failed its check, against internal photoemission from one group on 12 channels and photoemission from seven groups on silicon. Between channels, a change in the insulator's conduction edge over the channel's valence edge was 0.68 eV off (root mean square), where 0.5 was allowed and predicting no change gives 0.70. A change of insulator was 0.69 eV off for electrons, against 0.64, and 0.87 for holes, against 0.92. Without silica, both were about twice as far off as predicting no change. Against internal photoemission, the conduction edges of insulators other than silica lay 0.5 eV too low on silicon, on average, and 0.5 eV too high on germanium. Barriers for holes were 0.7 eV too high on average, and Al₂O₃'s and HfO₂'s on silicon 0.9 to 2.3 eV too high. Nine of the alloy channels weren't compared, SiGe among them. The channel's gap, which the barrier for electrons subtracts, is unchecked, as are the density, the permittivity and the bonds.", "properties": {}}, "caveats": ["By our own rule, a cell is partly crystallised if its cations' strongest Bragg peak is over half a perfect crystal's. Glassy ones have 0.15 to 0.4 of it, and some lie between.", "The hybrid's gaps of these glasses can miss those of real films by about 2 eV either way. Silica's is 9.9 eV against a measured 8.9 (Afanas'ev and Stesmans, 2000)."], "quench_ps": 13.8, "partly_crystallised": false, "density_g_cm3": 5.105, "optical_permittivity_zz": 4.17, "gap_ev": {"r2scan": 4.507, "hse06": 5.586, "dielectric_dependent_pbe0": 6.255, "dielectric_dependent_pbe0_with_vibrations": 6.029}, "cations": {"Y": {"anions_around": 6.4, "median_bond_angstrom": 2.292}, "Zr": {"anions_around": 6.542, "median_bond_angstrom": 2.126}}, "largest_force_left_ev_angstrom": 0.04, "structure_from_learned_potential": {"lattice_angstrom": [[11.031, 0.0, 0.0], [0.0, 11.031, 0.0], [0.0, 0.0, 11.031]], "sites_fractional": [["O", 0.861, 0.7261, 0.106], ["Zr", 0.1388, 0.0485, 0.6167], ["O", 0.2474, 0.3652, 0.6179], ["O", 0.6225, 0.8081, 0.0251], ["Zr", 0.5312, 0.6591, 0.0948], ["Zr", 0.1978, 0.7458, 0.5081], ["O", 0.0751, 0.1299, 0.1611], ["Zr", 0.3517, 0.6122, 0.8089], ["O", 0.9201, 0.9066, 0.2669], ["O", 0.9311, 0.1254, 0.3486], ["Y", 0.8762, 0.2373, 0.5262], ["O", 0.7121, 0.894, 0.3559], ["O", 0.5734, 0.3591, 0.9375], ["O", 0.7252, 0.6086, 0.5688], ["O", 0.3731, 0.7421, 0.1606], ["Y", 0.2025, 0.8044, 0.9819], ["Zr", 0.3434, 0.1853, 0.4284], ["Zr", 0.8696, 0.9524, 0.4519], ["O", 0.9722, 0.1677, 0.9627], ["Zr", 0.5452, 0.3813, 0.3114], ["O", 0.5795, 0.0996, 0.9306], ["O", 0.8229, 0.9873, 0.0529], ["O", 0.1686, 0.6341, 0.8585], ["Y", 0.4832, 0.9334, 0.9373], ["O", 0.46, 0.0179, 0.4368], ["O", 0.7216, 0.4233, 0.2909], ["O", 0.0443, 0.3817, 0.8432], ["O", 0.2925, 0.4282, 0.8518], ["O", 0.333, 0.2232, 0.9435], ["Zr", 0.7976, 0.6383, 0.915], ["O", 0.5378, 0.9457, 0.2075], ["O", 0.2507, 0.4285, 0.1174], ["Y", 0.5789, 0.6756, 0.4318], ["O", 0.8977, 0.6257, 0.3216], ["O", 0.8155, 0.4827, 0.8153], ["O", 0.501, 0.2812, 0.1512], ["O", 0.3473, 0.3693, 0.3848], ["O", 0.4904, 0.0009, 0.7405], ["O", 0.0644, 0.9175, 0.466], ["Zr", 0.7179, 0.7951, 0.6891], ["Zr", 0.6336, 0.1426, 0.7455], ["Y", 0.1009, 0.4907, 0.6863], ["Y", 0.1693, 0.1063, 0.9814], ["O", 0.0797, 0.9376, 0.9176], ["O", 0.2611, 0.613, 0.6311], ["O", 0.1508, 0.1524, 0.4616], ["Zr", 0.3192, 0.2579, 0.7581], ["O", 0.9559, 0.0789, 0.624], ["Zr", 0.885, 0.3343, 0.9144], ["Zr", 0.4029, 0.3809, 0.0172], ["O", 0.9478, 0.4347, 0.5511], ["O", 0.3123, 0.8528, 0.4084], ["O", 0.6553, 0.6619, 0.8017], ["O", 0.9199, 0.499, 0.0354], ["O", 0.6579, 0.686, 0.2422], ["O", 0.3662, 0.6302, 0.4279], ["O", 0.1261, 0.6605, 0.1096], ["Zr", 0.3588, 0.9168, 0.2383], ["Y", 0.8941, 0.9952, 0.8645], ["O", 0.683, 0.5589, 0.0423], ["O", 0.4307, 0.5667, 0.9727], ["O", 0.0391, 0.6629, 0.5936], ["Y", 0.1215, 0.4964, 0.9893], ["O", 0.7268, 0.2787, 0.6424], ["O", 0.7408, 0.0833, 0.4888], ["O", 0.1284, 0.6661, 0.3568], ["O", 0.3183, 0.9645, 0.0446], ["Y", 0.2806, 0.579, 0.2469], ["Zr", 0.373, 0.4837, 0.5383], ["O", 0.8421, 0.8032, 0.5512], ["O", 0.7284, 0.9738, 0.7376], ["O", 0.4945, 0.2629, 0.7125], ["O", 0.288, 0.0885, 0.2824], ["O", 0.532, 0.2234, 0.3997], ["Zr", 0.897, 0.6055, 0.5043], ["O", 0.1737, 0.1371, 0.7745], ["Zr", 0.618, 0.0614, 0.3522], ["O", 0.7655, 0.2026, 0.8636], ["Zr", 0.4154, 0.9354, 0.5932], ["O", 0.3269, 0.1159, 0.5995], ["O", 0.5504, 0.479, 0.4737], ["O", 0.814, 0.2937, 0.0861], ["O", 0.8553, 0.7866, 0.8258], ["Zr", 0.6388, 0.2264, 0.0388], ["Zr", 0.7994, 0.5423, 0.1819], ["Zr", 0.0219, 0.7516, 0.2293], ["Zr", 0.1041, 0.0399, 0.3156], ["O", 0.1561, 0.8843, 0.2113], ["Y", 0.6497, 0.4574, 0.6971], ["O", 0.7062, 0.1274, 0.2067], ["O", 0.4728, 0.5195, 0.2094], ["O", 0.4663, 0.5265, 0.6928], ["O", 0.2395, 0.8867, 0.6369], ["Zr", 0.8913, 0.1334, 0.1454], ["O", 0.5528, 0.8058, 0.5821], ["Zr", 0.7367, 0.8608, 0.1701], ["O", 0.3705, 0.7841, 0.8654]]}, "structure_after_r2scan": {"lattice_angstrom": [[11.446, 0.478, -0.19], [0.478, 10.7, -0.159], [-0.19, -0.159, 10.879]], "sites_fractional": [["O", 0.8293, 0.7406, 0.0933], ["Zr", 0.1253, 0.0418, 0.6326], ["O", 0.2649, 0.3417, 0.5981], ["O", 0.6059, 0.788, 0.0062], ["Zr", 0.5266, 0.6529, 0.096], ["Zr", 0.2129, 0.7318, 0.5205], ["O", 0.0698, 0.1386, 0.1678], ["Zr", 0.3589, 0.5902, 0.8252], ["O", 0.9415, 0.9389, 0.2567], ["O", 0.9187, 0.1463, 0.3515], ["Y", 0.8963, 0.2448, 0.5329], ["O", 0.7368, 0.8967, 0.3337], ["O", 0.5305, 0.2485, 0.865], ["O", 0.7362, 0.634, 0.5458], ["O", 0.3663, 0.7317, 0.1687], ["Y", 0.1974, 0.8007, 0.9827], ["Zr", 0.36, 0.2051, 0.4469], ["Zr", 0.8726, 0.9593, 0.4386], ["O", 0.9655, 0.1746, 0.9585], ["Zr", 0.5847, 0.3808, 0.3029], ["O", 0.601, 0.0224, 0.0117], ["O", 0.8252, 0.9985, 0.0371], ["O", 0.1822, 0.6162, 0.8706], ["Y", 0.449, 0.9509, 0.9341], ["O", 0.4768, 0.0395, 0.467], ["O", 0.7451, 0.4416, 0.3063], ["O", 0.0304, 0.3937, 0.8493], ["O", 0.3042, 0.3942, 0.8371], ["O", 0.3393, 0.1733, 0.9481], ["Zr", 0.7574, 0.6715, 0.9172], ["O", 0.5224, 0.9357, 0.2276], ["O", 0.2605, 0.4151, 0.109], ["Y", 0.5665, 0.6716, 0.4153], ["O", 0.917, 0.6458, 0.3214], ["O", 0.7982, 0.4993, 0.8309], ["O", 0.5375, 0.3086, 0.1197], ["O", 0.3476, 0.3863, 0.3811], ["O", 0.4487, 0.0293, 0.7506], ["O", 0.0678, 0.9178, 0.4661], ["Zr", 0.718, 0.8164, 0.6678], ["Zr", 0.6325, 0.1801, 0.7122], ["Y", 0.1203, 0.4696, 0.6886], ["Y", 0.1551, 0.1127, 0.9777], ["O", 0.0826, 0.944, 0.8953], ["O", 0.2735, 0.5894, 0.6479], ["O", 0.0933, 0.1682, 0.4976], ["Zr", 0.3427, 0.2127, 0.7473], ["O", 0.9476, 0.0758, 0.6533], ["Zr", 0.8772, 0.3473, 0.9288], ["Zr", 0.3937, 0.3424, 0.0036], ["O", 0.9502, 0.4423, 0.5633], ["O", 0.3284, 0.8566, 0.4235], ["O", 0.6438, 0.6932, 0.7738], ["O", 0.9259, 0.4789, 0.0669], ["O", 0.6509, 0.6958, 0.2367], ["O", 0.3708, 0.6268, 0.454], ["O", 0.1034, 0.6773, 0.0995], ["Zr", 0.3452, 0.9154, 0.2443], ["Y", 0.8898, 0.0081, 0.8454], ["O", 0.6829, 0.5475, 0.0436], ["O", 0.4438, 0.5265, 0.9844], ["O", 0.0625, 0.654, 0.5874], ["Y", 0.108, 0.4965, 0.0018], ["O", 0.7314, 0.3001, 0.6374], ["O", 0.7422, 0.0902, 0.4889], ["O", 0.1517, 0.6663, 0.3535], ["O", 0.2978, 0.9623, 0.0565], ["Y", 0.3007, 0.5554, 0.2651], ["Zr", 0.3956, 0.4641, 0.5566], ["O", 0.8607, 0.8176, 0.554], ["O", 0.7039, 0.9997, 0.7233], ["O", 0.4747, 0.2559, 0.616], ["O", 0.2767, 0.098, 0.3168], ["O", 0.5252, 0.2249, 0.3604], ["Zr", 0.9115, 0.6197, 0.5034], ["O", 0.1768, 0.1535, 0.7744], ["Zr", 0.6149, 0.0519, 0.3587], ["O", 0.7546, 0.2071, 0.8613], ["Zr", 0.4058, 0.9321, 0.5874], ["O", 0.2954, 0.0977, 0.5834], ["O", 0.5657, 0.4721, 0.4786], ["O", 0.7964, 0.2831, 0.0891], ["O", 0.8371, 0.8, 0.8211], ["Zr", 0.6525, 0.1914, 0.0193], ["Zr", 0.8001, 0.5649, 0.1877], ["Zr", 0.0359, 0.7675, 0.2417], ["Zr", 0.0997, 0.0606, 0.3334], ["O", 0.163, 0.8914, 0.2284], ["Y", 0.6721, 0.4984, 0.6702], ["O", 0.7034, 0.107, 0.2065], ["O", 0.4952, 0.5367, 0.2463], ["O", 0.4879, 0.5115, 0.714], ["O", 0.2442, 0.8729, 0.6483], ["Zr", 0.8921, 0.1269, 0.1534], ["O", 0.5583, 0.819, 0.5651], ["Zr", 0.7046, 0.8945, 0.1358], ["O", 0.374, 0.7647, 0.8912]]}, "run_times": ["r²SCAN and HSE06 on the channel's crystal in our DFT code (8 atoms): 26 s on 16 vCPUs (Intel Xeon).", "melt, quench and vibrations of the glass with PET-MAD, 6 runs (97 atoms): 1,928 to 1,986 s each on 4 vCPUs (AMD EPYC).", "r²SCAN relaxation of the glass in our DFT code, 6 runs (97 atoms): 87 to 364 s each on 16 vCPUs (AMD EPYC, Intel Xeon).", "levels of the glass in our DFT code, once with HSE06 and twice with dielectric-dependent PBE0, 6 runs (97 atoms): 186 to 723 s each on 16 vCPUs (AMD EPYC, Intel Xeon).", "melt and quench of the insulator on the channel with PET-MAD, 10 runs (218 atoms): 582 to 1,185 s each on 16 vCPUs (AMD EPYC, Intel Xeon).", "r²SCAN relaxation of the stack in our DFT code, 10 runs (218 atoms): 94 to 195 s each on 16 vCPUs (AMD EPYC, Intel Xeon)."]}